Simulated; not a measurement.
{"formula": "HfTi2O6", "space_group": "C2/m", "property": "electric field gradients and quadrupole couplings", "method": {"name": "r²SCAN", "program": "dft", "known_error": "In our tests on 74 crystals, 83 quadrupole couplings of various elements lay typically 10% from the measured ones, and within 25% four times in five, though small ones can be far off."}, "notes": ["The gradients are for atoms at rest. Vzz is the tensor's principal value of largest size. A coupling is the size of eQVzz/h, for the isotope's tabulated quadrupole moment Q (Stone, IAEA, INDC(NDS)-0833, 2021). A site's number counts its element's sites in the structure's order.", "Spin–orbit coupling is left out, which can move the gradients at and beside Hf. In our tests it moved some heavy elements' by next to nothing, and Bi's in Bi₂Se₃ by over half.", "The remaining notes are on the crystal's structure and ground state.", "In a wide-gap oxide of Ti, V, Nb, Ta, Mo or W, the gap in r²SCAN is typically 0 to 15% below the measured edge of absorption, by our tests."], "values": {"sites": {"Hf": {"Vzz_1e21_V_per_m2": 42.9, "asymmetry": 0.16, "isotope": "177Hf", "quadrupole_coupling_size_MHz": 3492, "highest_NQR_line_MHz": 746}, "Ti": {"Vzz_1e21_V_per_m2": 3.07, "asymmetry": 0.65, "Vzz_axis": "at 51° to its shortest bond (to O)", "isotope": "49Ti", "quadrupole_coupling_size_MHz": 18.4, "highest_NQR_line_MHz": 3.76}, "O1": {"Vzz_1e21_V_per_m2": -1.13, "asymmetry": 0.78, "isotope": "17O", "quadrupole_coupling_size_MHz": 0.701, "highest_NQR_line_MHz": 0.192}, "O2": {"Vzz_1e21_V_per_m2": 1.49, "asymmetry": 0.59, "isotope": "17O", "quadrupole_coupling_size_MHz": 0.923, "highest_NQR_line_MHz": 0.261}, "O3": {"Vzz_1e21_V_per_m2": 0.65, "asymmetry": 0.66, "isotope": "17O", "quadrupole_coupling_size_MHz": 0.405, "highest_NQR_line_MHz": 0.113}}}, "structure": {"cell": {"a": 9.82, "b": 3.623, "c": 6.628, "beta": 118.74}, "sites": [["Hf", "2a", 0, 0, 0], ["Ti", "4i", 0.1775, 0, 0.6224], ["O", "4i", 0.0216, 0, 0.704], ["O", "4i", 0.2775, 0, 0.3984], ["O", "4i", 0.3585, 0, 0.9076]], "relaxed_in": "r²SCAN", "starting_structure": "a calculated one from the Alexandria database"}, "ground_state": {"method": "r²SCAN", "program": "dft", "energy_above_hull_meV_per_atom": 62, "magnetic_order": "none"}, "run_times": {"this_property": ["r²SCAN single point with electric field gradients (9 atoms, 400 k-points): 16 s on 4 vCPUs (AMD EPYC)."]}}